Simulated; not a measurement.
{"formula": "Rb3K3Bi2", "space_group": "P3m1", "property": "spin–orbit splittings at the band edges", "method": {"name": "r²SCAN with spin–orbit coupling", "program": "dft", "known_error": "In our tests on 11 semiconductors with no atom heavier than tellurium, r²SCAN's split-off energies were typically 5% under the measured ones (in Carrier and Wei, arXiv:cond-mat/0403409), while its gaps are usually too narrow, and its spin splittings have had only one test against measurement (Sakano et al., arXiv:1205.3005)."}, "notes": ["The bands, and so the gap, were made self-consistent with spin–orbit coupling, with no atom moved.", "The remaining notes are on the crystal's structure and ground state.", "Without spin–orbit coupling, the gap in r²SCAN+rVV10 of a compound of Pb, Bi or Po can be far wider than the real one, as it is in PbTe and Bi₂Te₃.", "With spin–orbit coupling a gap in r²SCAN+rVV10 is usually too narrow, so it needn't be nearer the real one than the gap without."], "structure": {"cell": {"a": 6.342, "c": 10.921}, "sites": [["Rb", "1a", 0, 0, 0], ["Rb", "1a", 0, 0, 0.4849], ["Rb", "1b", "1/3", "2/3", 0.6586], ["K", "1b", "1/3", "2/3", 0.3241], ["K", "1c", "2/3", "1/3", 0.1628], ["K", "1c", "2/3", "1/3", 0.8252], ["Bi", "1b", "1/3", "2/3", -0.0025], ["Bi", "1c", "2/3", "1/3", 0.4911]], "relaxed_in": "r²SCAN+rVV10", "starting_structure": "a calculated one from the Open Quantum Materials Database"}, "values": {"r²SCAN_gap_without_the_coupling_eV": 0.28, "r²SCAN_gap_with_the_coupling_eV": 0.0}, "ground_state": {"method": "r²SCAN+rVV10", "program": "dft", "energy_above_hull_meV_per_atom": 35, "magnetic_order": "none"}, "notes_on_the_results": {"notes": ["With the coupling any gap is under 0.05 eV in this functional, so there are no band edges to tell of.", "The remaining notes are on the crystal's structure and ground state.", "Spin–orbit coupling takes the ground state's density of states at the Fermi level from 0.00 to 1.03 per eV per atom."]}, "run_times": {"this_property": ["r²SCAN single point, 2 runs (8 atoms): 14 s (36 k-points) and 22 s (144 k-points) on 4 vCPUs (Intel Xeon).", "r²SCAN single point with band energies (8 atoms, 75 k-points, bands at 69 k-points): 11 s on 16 vCPUs (Intel Xeon).", "r²SCAN single point with band energies, 2 runs (8 atoms, 75 k-points): 14 s (bands at 3 k-points) and 29 s (bands at 44 k-points) on 4 vCPUs (Intel Xeon).", "r²SCAN+SOC single point with band energies (8 atoms, 75 k-points, with a search for the band edges over many further k-points): 56 s on 16 vCPUs (Intel Xeon).", "Together these used 23 vCPU-minutes."]}}